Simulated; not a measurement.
{"formula": "MgPt2In", "space_group": "Pmm2", "property": "orbital make-up of the electronic states", "method": {"name": "r²SCAN, with Löwdin's projections of the states", "program": "our DFT code", "known_error": "In our tests on 61 crystals, our DFT code and VASP agreed within 0.05 eV on a centre and 1 point on a share nine times in ten, but another choice of orbitals often changes a share by 10 to 60% of itself, and typically moves a centre by 0.1 eV, or by 0.3 for an early metal's d and 0.7 for a metal's p."}, "notes": ["Our DFT code projects the states on free atoms' orbitals, made orthogonal by Löwdin's method, and our own script averages over energy, so counts and shares are approximate.", "A shell's centre is the mean energy of the middle 80% of its filled states, over all its element's atoms, and its marks are the means around their 10% and 90% points. Its count includes its share of the bonds, so a formally empty shell has one too.", "Energies are from the Fermi level, and states are counted down to −12 eV, or −17 for In 5s and In 5p. A shell may have gaps between its marks, so its centre is a mean and needn't be a level. Weight in a distant band can pull a mark far out, and the centre too.", "Densities of states are of both spins, and are converged to about 5%, except beside narrow peaks and in dips. Those at the Fermi level are averaged over about 0.1 eV, so beside a steep edge they take in its tail.", "The rest of the states lies in shells that aren't named, such as most elements' outer s, or in no orbital, as between the atoms. Most metals' empty p shells aren't projected on, so their neighbours' counts and shares take in part of that weight.", "These states are calculated without spin–orbit coupling, which would split In 5p and Pt 5d."], "caution": "The crystal's structure or ground state is in some doubt; see the notes after the results.", "structure": {"cell": {"a": 2.967, "b": 4.717, "c": 4.769}, "sites": [["Mg", "1a", 0, 0, 0], ["Pt", "1c", 0.5, 0, 0.4904], ["Pt", "1d", 0.5, 0.5, 0.0525], ["In", "1b", 0, 0.5, 0.5528]], "relaxed_in": "r²SCAN", "starting_structure": "a calculated one from the Alexandria database"}, "values": {"filled_shells": {"Pt 5d": {"electrons_per_atom": 9.2, "centre_eV": -3.44, "lower_mark_eV": -5.2, "upper_mark_eV": -1.9}, "In 5s": {"electrons_per_atom": 1.1, "centre_eV": -7.24, "lower_mark_eV": -9.7, "upper_mark_eV": -2.7}, "In 5p": {"electrons_per_atom": 2.5, "centre_eV": -4.43, "lower_mark_eV": -7.8, "upper_mark_eV": -0.9}}, "states_at_the_fermi_level_per_eV_per_atom": 0.25, "mean_states_per_eV_per_atom_in_ranges_from_the_fermi_level": {"−1.5 to 0 eV": 0.32, "−0.3 to 0 eV": 0.26, "0 to 0.3 eV": 0.27, "0 to 1.5 eV": 0.3}, "shares_at_the_fermi_level_percent": {"Pt 5d": 36, "In 5p": 27, "In 5s": 4, "the rest": 33}, "states_at_the_fermi_level_per_eV_per_atom_of_its_element": {"Pt 5d": 0.18, "In 5s": 0.036, "In 5p": 0.27}}, "ground_state": {"method": "r²SCAN", "program": "our DFT code", "energy_above_hull_meV_per_atom": 53, "magnetic_order": "none"}, "notes_on_the_results": {"notes": ["Within 1.5 eV of the Fermi level the density of states, per eV and atom and averaged over about 0.1 eV, is highest (0.46) at −1.30 eV. Within 1.5 eV of the Fermi level it is lowest (0.25) at the Fermi level.", "The remaining notes are on the crystal's structure and ground state.", "Another structure of this formula, one from Alexandria in space group P4/mmm, lies 34 meV per atom below the crystal."]}, "run_times": {"this_property": ["Our DFT code, r²SCAN single point with density of states (4 atoms, 768 k-points, 4,312-point k-mesh for the density of states): 77 s on 4 vCPUs (Intel Xeon)."]}}